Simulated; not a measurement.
{"formula": "Y4SiSe2", "space_group": "Cmcm", "property": "electric field gradients and quadrupole couplings", "method": {"name": "r²SCAN+rVV10", "program": "dft", "known_error": "In our tests on 74 crystals, none a known magnet or with a U, 83 quadrupole couplings lay typically 10% from the measured ones, but small ones can be far off, and in four salts with nearly degenerate d orbitals Fe's Mössbauer splittings were mostly 1.6 to 3 times too large."}, "notes": ["The gradients are for atoms at rest. Vzz is the tensor's principal value of largest size. A site's number counts its element's sites in the structure's order.", "The gradients are those of the magnetic state, whose order, uneven filling of the orbitals or slight distortion can give a site a gradient or an asymmetry that the structure's symmetry forbids. Where it makes a site's atoms differ, the largest is given."], "caution": "Some of these results are doubtful; see the notes after them.", "values": {"sites": {"Y1": {"Vzz_1e21_V_per_m2": 3.45, "asymmetry": 0.02}, "Y2": {"Vzz_1e21_V_per_m2": 1.77, "asymmetry": 0.56}, "Y3": {"Vzz_1e21_V_per_m2": -3.08, "asymmetry": 0.79}, "Si": {"Vzz_1e21_V_per_m2": 3.7, "asymmetry": 0.8}, "Se": {"Vzz_1e21_V_per_m2": -2.5, "asymmetry": 0.1, "Vzz_axis": "towards a neighbouring Y"}}}, "structure": {"cell": {"a": 4.019, "b": 13.083, "c": 13.466}, "sites": [["Y", "4a", 0, 0, 0], ["Y", "4c", 0, 0.4522, 0.25], ["Y", "8f", 0, 0.2811, 0.6271], ["Si", "4c", 0, 0.106, 0.25], ["Se", "8f", 0, 0.3613, 0.064]], "relaxed_in": "r²SCAN+rVV10", "starting_structure": "a calculated one from the Alexandria database"}, "ground_state": {"method": "r²SCAN+rVV10", "program": "dft", "energy_above_hull_meV_per_atom": 90, "magnetic_order": "antiferromagnetic"}, "notes_on_the_results": {"notes": ["Among the atoms of Se, Vzz lies along 2 different directions.", "By Löwdin's projections, Se's p orbital along the axis of Vzz holds 1.54 electrons, and the two across it 1.54 each on average. These counts move charge from anions to cations, so they compare only between sites with like neighbours, and to about 0.03 electron. In our tests an imbalance of under 0.2 electron followed the gradient poorly.", "At Y1, Y2, Y3 and Si, a coarser mesh of k-points may change the gradient by up to a quarter, or by 0.04 × 10²¹ V/m² where it is small.", "The remaining notes are on the crystal's structure and ground state.", "Only some starts reach its moments, and DFT often gives such a metal moments that the real one lacks, so this one's may not be real."]}, "run_times": {"this_property": ["r²SCAN+rVV10 single point with electric field gradients, 2 runs (28 atoms, spin-polarised): 2.8 min (90 k-points) and 2.8 min (144 k-points) on 16 vCPUs (AMD EPYC).", "r²SCAN+rVV10 single point (28 atoms, 144 k-points, spin-polarised): 4.3 min on 16 vCPUs (AMD EPYC).", "Together these used 2.6 vCPU-hours."]}}